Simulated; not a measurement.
{"formula": "W", "space_group": "Pm-3n", "property": "phonon-limited electrical resistivity", "method": {"name": "Harmonic phonons and their coupling to the electrons by linear response in r²SCAN, without spin–orbit coupling, and then the Boltzmann equation, whose result our own script scales to the converged plasma energy", "program": "dft", "known_error": "In our tests it gave 0.8 to 1.4 times the measured resistivities of 15 elements, and over twice that of Cd."}, "notes": ["The mesh of phonons stands for a supercell 15 Å wide. The electrons' smearing of 0.4 eV, with which the phonons were calculated, can hide a weak charge-density wave.", "Spin–orbit coupling is left out, which may matter with W.", "In our tests on 20 superconductors, λ in r²SCAN was typically 1.5 times the value inferred from experiment.", "The remaining notes are on the crystal's structure and ground state.", "A real form can lie above another if it is made at high pressure or temperature. DFT can also misrank two forms, as r²SCAN puts rutile above anatase, and hcp Co above bcc."], "caution": "Some of these results are doubtful; see the notes after them.", "structure": {"cell": {"a": 5.054}, "sites": [["W", "2a", 0, 0, 0], ["W", "6c", 0.25, 0, 0.5]], "relaxed_in": "r²SCAN", "starting_structure": "a calculated one from the Open Quantum Materials Database"}, "values": {"resistivity_300K_microohm_cm": 13, "resistivity_rise_300K_percent_per_K": 0.37, "resistivity_77K_microohm_cm": 1.8, "resistivity_of_8nm_wire_along_best_of_three_axes_300K_microohm_cm": null, "current_weighted_mean_free_path_300K_nm": 14, "drude_lifetime_300K_fs": 19, "electronic_thermal_conductivity_by_wiedemann_franz_300K_W_per_m_K": 58, "plasma_energy_eV": 4.4, "root_mean_square_fermi_speed_1e6_m_per_s": 0.67, "states_of_both_spins_at_fermi_level_per_eV_per_atom": 0.27, "electron_phonon_coupling_lambda": 0.23, "transport_electron_phonon_coupling": 0.22, "phonon_energy_below_which_half_of_the_transport_coupling_lies_meV": 18, "phonon_energy_below_which_half_of_the_resistivity_at_77K_lies_meV": 18}, "measured": ["Measured on W (Im-3m): electron–phonon coupling constant 0.28 (empirical, from tunnelling, Tc and specific heat).", "Measured on W (Im-3m): electron–phonon coupling constant 0.29 (empirical value).", "Measured on W (bcc, Im-3m): electron–phonon coupling constant 0.25.", "Measured on W (Im-3m): plasma energy 6.41 eV (Drude fit by eye to infrared optical constants).", "Measured on W (Im-3m): plasma energy 6.4 eV.", "Measured: resistivity 200 μΩ cm (β-W (A15), metastable phase stabilised by small amounts of oxygen)."], "ground_state": {"method": "r²SCAN", "program": "dft", "energy_above_hull_meV_per_atom": 111, "magnetic_order": "none"}, "notes_on_the_results": {"notes": ["A separate calculation in PBEsol, with spin–orbit coupling, gave 28 μΩ cm at 300 K, so either value may be well off.", "The density of states is averaged over much less than 0.1 eV, and a mean over that range differs from it.", "In μΩ cm, the resistivity is 1207 times the transport coupling, λ_tr, over the square of the plasma energy in eV, times 0.95 for how fully 300 K excites the phonons, and times 0.98 for the rest: the current favours the states that scatter least, and the bands change within kT of the Fermi level. The rise with temperature and the value at 77 K are by Ziman's formula, which at 77 K lay 10 to 80% above the full Boltzmann equation in our tests.", "A square wire 8 nm wide along an edge of the cubic cell would have 31.5 μΩ cm, if its walls scatter every electron diffusely. That isn't converged, so it isn't among the values.", "The mean free path isn't scaled to the converged plasma energy, and its convergence with the mesh for the Fermi surface wasn't checked. With an eighth of the points on the mesh for the Fermi surface, the resistivity comes out 17% lower, and the wire's differs by 30%. That is usually mostly the coarser mesh's own error, and no error bar. The full mesh's density of states is within 3% of the converged one. The phonons' own mesh wasn't refined. The phonons were calculated directly at none of the wavevectors that would double the primitive cell, so an instability there could be missed.", "The remaining notes are on the crystal's structure and ground state.", "The crystal lies 111 meV per atom above another structure of this formula, a measured one (COD 9006486) in space group Im-3m."]}, "run_times": {"this_property": ["r²SCAN single point, 2 runs (8 atoms): 3 s (5×5×5 k-mesh) and 7 s (686 k-points) on 4 vCPUs (AMD EPYC).", "r²SCAN relaxation (8 atoms, 500 k-points, 2 steps): 4 s on 4 vCPUs (AMD EPYC).", "r²SCAN DFPT electron–phonon coupling with its ground state, Boltzmann resistivity and Eliashberg equations (8 atoms, 6×6×6 k-mesh, 3×3×3 q-mesh, 16×16×16 fine k- and q-mesh): 16 min on 60 vCPUs (AMD EPYC).", "Together these used 16 vCPU-hours."]}}